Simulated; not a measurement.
{"fragment": "Al(iPr-amd)Cl", "formula": "AlC8H17N2Cl", "abbreviations": {"iPr-amd": "N,N'-diisopropylacetamidinate, C8H17N2"}, "face": "θ-CuAl₂(001)", "about": "Part of a network of reactions for the thermal atomic layer deposition of CuAl2 on itself. The slab was cut from the crystal at rev-vdW-DF2's lattice (a = 6.044, c = 4.870 Å), and is 7.1 Å thick, with its lowest 55% of atoms held and Al outermost. In rev-vdW-DF2 it had the lowest surface energy of 29 endings of 9 low-index faces that aren't polar, each in its smallest cell, at chemical potentials midway between those of the film's equilibria with its two neighbouring solids. In rev-vdW-DF2's tests of this slab with Cl, CO and an adatom, a finer k-mesh than the energies' moved an energy of adsorption by up to 0.07 eV (5.8%), a wider cell (where the site was the same) by 0.02 eV (1.8%), and more held layers by 0.10 eV (8.0%), where the percentages are of those energies' mean size. The film is taken to be this form of the crystal, though it may grow in another, or be amorphous.", "method": "Plane-wave PAW DFT. rev-vdW-DF2 made the structures and vibrations, from starts that learned potentials proposed, and r²SCAN+rVV10, optB88-vdW and RPBE are single points on those structures. optB88-vdW is close kin to rev-vdW-DF2, so their agreement shows little, and RPBE has no dispersion, so it binds large fragments too weakly. A star marks what is adsorbed. Each fragment is alone in its cell on a clean face, where a film that grows is crowded and rough. Energies are electronic, with no zero-point energy unless they say so. The slab is Al80Cu30, with its lowest 60 atoms held, in a cell of 1.83 nm² by 25 Å, with a dipole correction. Its k-mesh is 2×2 shifted for structures and 3×3 for energies, which are extrapolated from a Gaussian smearing of 0.2 eV. Each energy had a search for lower electronic states. rev-vdW-DF2's also tested for a magnet, and the other methods have spin only where it found one. Free molecules and solids were relaxed in rev-vdW-DF2 too, in cells and meshes of their own, and each method has one cutoff for them and the slab. Atoms count as bonded within 1.22 times the sum of their covalent radii plus 0.1 Å, and hollows of different stacking aren't told apart. Wavenumbers are with the slab held still, so by the reduced mass the stretch of a bond to one of its atoms is too low, by up to about half where that atom is much the lighter.", "search": "The learned potential PET-MAD relaxed 112 starts, which were made by docking it at random sites. It then tried 96 changes to the lowest. Another learned potential relaxed 144 more starts. DFT relaxed 4 of the proposed structures.", "known_errors": ["Against 9 binding energies of H, O and small molecules on Ru, Rh and Ir, derived from measurements, the mean absolute error was 0.33 eV (29% of the mean size) in rev-vdW-DF2, 0.49 (43%) in r²SCAN+rVV10, 0.33 (29%) in optB88-vdW and 0.29 (25%) in RPBE. In rev-vdW-DF2, all of them were too strong. RPBE's error is mostly that of NH₃ and two alkanes, which it binds too weakly or not at all. In rev-vdW-DF2, 7 differences between them of over 0.2 eV (0.61 on average) were 25% off, and 100% had the right sign. So rev-vdW-DF2 missed our pass mark (0.2 eV and 25%, with differences under 50% off and 85% right in sign). Trends between faces are barely tested. No measured case had a halogen, a precursor or a large ligand, or was on Mo or a compound.", "In all 26 whole reactions that were checked against tabulated enthalpies (of metal halides, carbonyls and RuO₄), all four methods put the way from the gaseous precursor to the film too far uphill, by a mean 1.6 to 1.9 eV a molecule (47% to 57% of the mean size). Their spread doesn't show this error, and how it's shared among the steps is unknown.", "A random 75 early fragments were searched again, about three times as hard and from another seed. In rev-vdW-DF2 that found a state over 0.1 eV lower (3% of a mean formation energy) in 6 of them, by at most 0.8 eV. The larger ones among them had had about 50 to 65 starts on PET-MAD, where later ones have 112."], "first_starts_that_became_something_else_on_PET-MAD": {"Al(iPr-amd)* + Cl*": 1}, "formation_energy_eV": {"reaction": "Al(solid) + 8 CH4(g) + 2 NH3(g) + HCl(g) → Al(iPr-amd)Cl* + 11 H2(g)", "rev-vdW-DF2": 3.16, "r²SCAN+rVV10": 4.1, "optB88-vdW": 2.66, "RPBE": 6.85, "range": "4.19 eV, 100% of their mean size (1.44 eV without RPBE)", "signs": "agree"}, "in_rev-vdW-DF2": {"bonded": "Al to 2 Al; C to 1 Al; N to 1 Al (×2)", "bonds_to_the_slab_Å": {"Al1–Al(s)": [2.53, 3.04], "C6–Al(s)": [2.09], "N7–Al(s)": [2.01], "N18–Al(s)": [2.03]}, "own_bonds_Å": {"Al1–C6": 2.5, "C2–C6": 1.52, "Al1–N7": 1.96, "C6–N7": 1.56, "N7–C8": 1.51, "C8–C10": 1.53, "C8–C14": 1.53, "Al1–N18": 1.96, "C6–N18": 1.57, "N18–C19": 1.51, "C19–C21": 1.53, "C19–C25": 1.53, "Al1–Cl29": 2.17}, "bader_charge_e": "not given, as its basins were doubtful", "work_function_eV": {"clean": 4.06, "with_it": 3.94}, "largest_move_of_a_slab_atom_Å": 0.61, "poses_and_their_eV_above_it_on_the_structures_mesh": [["Al to 2 Al; C to 1 Al; N to 1 Al (×2)", 0.0], ["Al to 4 Al and 1 Cu; C to 1 Al; N to 1 Al (×2)", 0.12], ["Al to 3 Al; C to 1 Al; N to 1 Al (×2)", 0.12]], "structure_Å": "Al1 0.00 0.00 2.41; C2 1.66 3.11 3.31; H3 2.75 3.21 3.27; H4 1.26 4.12 3.16; H5 1.38 2.78 4.32; C6 1.17 2.19 2.19; N7 -0.36 1.92 2.25; C8 -1.20 2.49 3.37; H9 -0.69 2.25 4.32; C10 -2.56 1.80 3.37; H11 -2.49 0.71 3.46; H12 -3.15 2.16 4.23; H13 -3.12 2.05 2.46; C14 -1.45 4.00 3.32; H15 -0.55 4.61 3.19; H16 -2.15 4.25 2.50; H17 -1.93 4.31 4.26; N18 1.80 0.75 2.26; C19 2.78 0.43 3.37; H20 2.35 0.82 4.31; C21 2.92 -1.08 3.52; H22 1.97 -1.59 3.68; H23 3.40 -1.52 2.62; H24 3.58 -1.30 4.37; C25 4.19 1.01 3.18; H26 4.76 0.85 4.11; H27 4.21 2.08 2.95; H28 4.71 0.48 2.37; Cl29 -0.42 -0.74 4.40; Al(s) -0.71 -0.90 0.15; Al(s) 2.31 0.01 0.44; Al(s) 1.75 2.89 0.31; Al(s) -1.08 2.25 0.39"}, "run_times": ["a search for a fragment's poses with the learned potential PET-MAD (139 atoms): 1,082 s on 16 vCPUs (Intel Xeon).", "relaxations with a learned potential, and not DFT (139 atoms): 23 s on one shared H100.", "rev-vdW-DF2 relaxation of a slab, 5 runs (110 to 139 atoms): 31 to 282 s each on 16 vCPUs (AMD EPYC).", "rev-vdW-DF2 single point on a slab, with a search for lower electronic states, 3 runs (110 to 139 atoms): 31 to 677 s each on 16 vCPUs (AMD EPYC, Intel Xeon).", "r²SCAN+rVV10 single point on a slab, with a search for lower electronic states, 2 runs (110 to 139 atoms): 165 to 328 s each on 16 vCPUs (AMD EPYC).", "optB88-vdW single point on a slab, with a search for lower electronic states, 2 runs (110 to 139 atoms): 66 to 81 s each on 16 vCPUs (AMD EPYC).", "RPBE single point on a slab, with a search for lower electronic states, 2 runs (110 to 139 atoms): 41 to 272 s each on 16 vCPUs (AMD EPYC, Intel Xeon).", "rev-vdW-DF2 force constants of an adsorbate by finite differences in the DFT code, 5 runs (139 atoms): 751 to 3,602 s each on 16 vCPUs (AMD EPYC, Intel Xeon)."]}